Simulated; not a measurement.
{"formula": "KHI", "space_group": "R3m", "property": "relaxed structure and formation energy", "method": {"name": "r²SCAN+rVV10", "program": "dft"}, "notes": ["A learned potential took the relaxation's first steps, and DFT finished it. No distortion of lower symmetry was looked for, except any that an order of spins or orbitals brings, so the crystal may be unstable against one.", "The values with spin–orbit coupling rest on a further run, with no atom moved. All the others leave it out.", "The hull is built from a list of measured and predicted phases of these elements, in the same method. Most of those were relaxed by a learned potential and then loosely by DFT, which in a few left the potential's cell as it was.", "The formation energy leaves out zero-point energy, which matters with so much hydrogen.", "A label such as K1 counts that element's sites, in the structure's order.", "The formation energy is relative to bcc K, H₂ molecules and solid I₂.", "Our list of phases has no other structure of this formula, so none was compared.", "The gap in r²SCAN+rVV10 is typically 20 to 30% too narrow, by our tests.", "With spin–orbit coupling a gap in r²SCAN+rVV10 is usually too narrow, so it needn't be nearer the real one than the gap without."], "values": {"formation_energy_eV_per_atom": -1.123, "energy_above_hull_meV_per_atom": 7, "cohesive_energy_eV_per_atom": 2.69, "band_gap_eV": 4.99, "gap_is_direct": true, "least_direct_gap_eV": 4.99, "density_g_per_cm3": 3.12, "volume_Å3_per_atom": 29.62, "magnetic_order": "none", "formation_energy_with_spin_orbit_eV_per_atom": -1.114, "band_gap_with_spin_orbit_eV": 4.67, "least_direct_gap_with_spin_orbit_eV": 4.67, "dimensions_of_bonding": 3, "is_polar": true, "nearest_neighbours_Å": {"H–H": 0.75, "K–H": 2.83, "H–I": 3.35, "K–I": 3.5}, "neighbours": {"K1": "6 H (3 at 2.83 and 3 at 2.85 Å) and 6 I (3 at 3.57 and 3 at 3.61 Å)", "K2": "6 I (3 at 3.50 and 3 at 3.51 Å) [KI₆ octahedron]", "H1": "1 H at 0.75 Å and 3 K at 2.83 Å", "H2": "1 H at 0.75 Å and 3 K at 2.85 Å", "I1": "3 H at 3.39 Å and 6 K (3 at 3.50 and 3 at 3.57 Å)", "I2": "3 H at 3.35 Å and 6 K (3 at 3.51 and 3 at 3.61 Å)"}, "lowest_mixture_of_other_formulas": [{"formula": "KI", "space_group": "Fm-3m", "share_of_atoms": 0.667, "formation_energy_eV_per_atom": -1.693, "structure_is_from": "the Materials Project"}, {"formula": "H2", "space_group": "I4/mmm", "share_of_atoms": 0.333, "formation_energy_eV_per_atom": -0.004, "structure_is_from": "the Materials Project"}], "energy_above_that_mixture_meV_per_atom": 7}, "structure": {"cell": {"a": 4.875, "c": 25.907}, "sites": [["K", "3a", 0, 0, 0], ["K", "3a", 0, 0, 0.1683], ["H", "3a", 0, 0, 0.3214], ["H", "3a", 0, 0, 0.3503], ["I", "3a", 0, 0, 0.5817], ["I", "3a", 0, 0, 0.754]], "relaxed_in": "r²SCAN+rVV10", "before_relaxation": {"source": "a calculated one from the Alexandria database", "space_group": "R3m", "cell": {"a": 4.999, "c": 26.03}, "sites": [["K", "3a", 0, 0, 0], ["K", "3a", 0, 0, 0.169], ["H", "3a", 0, 0, 0.3217], ["H", "3a", 0, 0, 0.3508], ["I", "3a", 0, 0, 0.5819], ["I", "3a", 0, 0, 0.7548]]}}, "notes_on_the_results": {"notes": ["The relaxed crystal is itself among the listed phases, one from OQMD.", "No moments survive from a start with parallel spins.", "The band gap is direct, at the zone-boundary point k = (0, 0, 1.5). Here k is in the reciprocal axes of the conventional cell."], "on_the_method": {"known_error": "On compounds with a large volume per atom in our tests, it missed measured formation enthalpies by 0.06 eV per atom and volumes by 1.7% on average. Its competing phases and elements may have used any of our builds. Put on one zero, their energies agreed within 0.13 meV per atom in nine of ten, but about one magnetic run in fifty ended in another state."}}, "run_times": {"relaxation_and_ground_state": ["The learned potential PET-MAD, first guess at the structure, which DFT may not use (6 atoms): 11 s on 4 vCPUs (Intel Xeon).", "r²SCAN+rVV10 single point, 2 runs (6 atoms): 7 s (32 k-points) and 8 s (50 k-points, spin-polarised) on 4 vCPUs (Intel Xeon).", "r²SCAN+rVV10 relaxation (6 atoms, 50 k-points, 6 steps): 13 s on 4 vCPUs (Intel Xeon).", "r²SCAN+rVV10 relaxation (6 atoms, 256 k-points, 2 steps): 11 s on 16 vCPUs (Intel Xeon).", "r²SCAN+rVV10 single point with band energies, 2 runs (6 atoms, 50 k-points): 6 s (bands at 14 k-points) and 12 s (bands at 56 k-points) on 4 vCPUs (Intel Xeon).", "r²SCAN+rVV10+SOC single point with band energies (6 atoms, 32 k-points, bands at 10 k-points): 18 s on 4 vCPUs (Intel Xeon).", "r²SCAN+rVV10+SOC single point with band energies (6 atoms, 32 k-points, with a search for the band edges over many further k-points): 6 s on 16 vCPUs (Intel Xeon).", "Together these used 9.5 vCPU-minutes."]}}